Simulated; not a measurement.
{"formula": "Sr2(OH)2IBr", "space_group": "Cm", "property": "Bader charges", "method": {"name": "r²SCAN, with Bader's analysis of the density", "program": "our DFT code", "known_error": "In our tests on over 100 crystals, our DFT code's and VASP's mean charges of an element differed by 0.01 e in the median, and by about 0.3 e at most, in perchlorates, where our DFT code's match a calculation with all the electrons."}, "notes": ["A Bader charge is not an oxidation state: in a salt it's usually smaller, and in an alloy it also counts how the atoms share the space.", "Our own script averages the atoms' charges, and gives any maximum of the density on a bond between two like atoms of a non-metal or metalloid to those atoms.", "The values leave out spin–orbit coupling.", "The remaining notes are on the crystal's structure and ground state.", "The gap in r²SCAN is typically 20 to 30% too narrow, by our tests.", "With spin–orbit coupling a gap in r²SCAN is usually too narrow, so it needn't be nearer the real one than the gap without."], "values": {"mean_charges_e": {"Sr": 1.62, "O": -1.37, "H": 0.55, "I": -0.78, "Br": -0.83}, "mean_basin_volumes_Å3": {"Sr": 19.1, "O": 18.9, "H": 3.4, "I": 51.3, "Br": 44.8}}, "structure": {"cell": {"a": 11.812, "b": 4.355, "c": 7.389, "beta": 107.99}, "sites": [["Sr", "2a", 0, 0, 0], ["Sr", "2a", 0.4073, 0, 0.5523], ["O", "2a", 0.5444, 0, 0.8788], ["O", "2a", 0.8588, 0, 0.6688], ["H", "2a", 0.6285, 0, 0.8941], ["H", "2a", 0.7747, 0, 0.654], ["I", "2a", 0.2994, 0, 0.0768], ["Br", "2a", 0.0927, 0, 0.4574]], "relaxed_in": "r²SCAN", "starting_structure": "a calculated one from the Open Quantum Materials Database"}, "ground_state": {"method": "r²SCAN", "program": "our DFT code", "energy_above_hull_meV_per_atom": 10, "magnetic_order": "none"}, "run_times": {"this_property": ["Our DFT code, r²SCAN single point with Bader charges (8 atoms, 240 k-points): 15 s on 4 vCPUs (Intel Xeon)."]}}